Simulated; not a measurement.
{"formula": "SrIn4S7", "space_group": "Pmmn", "property": "refractive index and optical absorption", "method": {"name": "r²SCAN+rVV10 by independent particles, moved to HSE06's gap, without excitons, local fields, phonons or spin–orbit coupling", "program": "dft", "known_error": "In our tests on 54 crystals with direct gaps over 1.2 eV, it missed the refractive index measured below the gap by 3% on average, while Abbe numbers were about a quarter too high, and absorption near the edge was often only half the measured."}, "notes": ["The onsets share the error of HSE06's gap. In our tests on 150 semiconductors to which it gave 1 to 4 eV, HSE06 missed the measured gap by 0.3 eV on average, and was up to about 1 eV too narrow in ionic ones.", "The remaining notes are on the crystal's structure and ground state.", "The gap in r²SCAN+rVV10 is typically 20 to 30% too narrow, by our tests."], "caution": "Some of these results are doubtful; see the notes after them.", "structure": {"origin_choice": 2, "cell": {"a": 5.373, "b": 17.058, "c": 6.638}, "sites": [["Sr", "2a", 0.25, 0.25, 0.0813], ["In", "4e", 0.25, 0.5133, 0.8161], ["In", "4e", 0.25, 0.6349, 0.3502], ["S", "2b", 0.25, 0.75, 0.1309], ["S", "4e", 0.25, 0.0006, 0.199], ["S", "4e", 0.25, 0.1248, 0.7136], ["S", "4e", 0.25, 0.6514, 0.7171]], "relaxed_in": "r²SCAN+rVV10", "starting_structure": "a calculated one from the Alexandria database"}, "values": {"refractive_index_at_long_wavelengths": 2.42, "electronic_permittivity": 5.88, "refractive_index_at_589_nm": 2.59, "refractive_index_at_589_nm_by_polarisation": {"along a": 2.6, "along b": 2.63, "along c": 2.53}, "birefringence_at_long_wavelengths": 0.096, "birefringence_at_589_nm": 0.107, "abbe_number": null, "onset_of_direct_absorption_at_1_per_μm_eV": 2.95, "onset_above_band_gap_eV": 0.49, "onset_of_direct_absorption_at_10_per_μm_eV": 3.41, "direct_absorption_at_589_nm_per_μm": 0, "efficiency_of_an_ideal_solar_cell_0.5_μm_thick_by_direct_absorption_percent": 4.6}, "ground_state": {"method": "r²SCAN+rVV10", "program": "dft", "energy_above_hull_meV_per_atom": 84, "magnetic_order": "none"}, "notes_on_the_results": {"notes": ["Every transition is moved up by 0.54 eV, which makes the least direct gap 2.83 eV, as in HSE06. The band gap in HSE06 is 2.46 eV, and without phonons nothing is absorbed between the two.", "The transition across r²SCAN+rVV10's least direct gap, at Γ, is allowed: its Kane energy 2|p|²/m is 2.16 eV, as a mean over polarisations (0.00 along a, 0.00 along b and 6.5 along c).", "Some polarisation reaches 1 per μm at 2.85 eV, and at 3.01 eV all of them do, a spread of 0.16 eV. By axis, it is first reached at 3.01 eV along a, 2.97 eV along b and 2.85 eV along c.", "Up to 10 eV, the mean ε₂, smoothed by 0.1 eV, has a peak of 9.1 at 6.1 eV.", "The mean index rises by 0.1526 from 656 to 486 nm, for an Abbe number of 10.4, which doesn't count, since with phonons the crystal would absorb some of that light across its indirect gap.", "Sunlight (AM1.5G) offers 6.8 mA/cm² above the band gap of 2.46 eV, of which a film 500 nm thick on a mirror, with no reflection at its front, absorbs 2.4 by direct transitions. With only the radiative loss of a perfect absorber with that gap, a film's efficiency would be 4.6%. With so indirect a gap a real film also absorbs with a phonon's help, as silicon does, and could be far more efficient.", "The remaining notes are on the crystal's structure and ground state.", "The crystal's relaxation began in space group Pmn2_1 with 24 atoms in the primitive cell, and ended within 0.03 Å of the higher symmetry of space group Pmmn."]}, "run_times": {"this_property": ["HSE06 single point with band energies (24 atoms, 18 k-points, bands at 6 k-points): 40 s on 32 vCPUs (AMD EPYC).", "r²SCAN+rVV10 single point with independent-particle optics (24 atoms, 32 k-points, 16-point k-mesh for the optics, 224 bands, k·p interpolation between the k-points): 2.9 min on 4 vCPUs (AMD EPYC).", "r²SCAN+rVV10 single point with independent-particle optics (24 atoms, 32 k-points, 1 k-point for the optics, 52 empty bands): 92 s on 4 vCPUs (AMD EPYC).", "Together these used 39 vCPU-minutes."]}}